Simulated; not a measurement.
{"formula": "HfZr2Ni2Pd2As4", "space_group": "Pm", "property": "electric field gradients and quadrupole couplings", "method": {"name": "r²SCAN", "program": "our DFT code", "known_error": "In our tests on 74 crystals, 83 quadrupole couplings of various elements lay typically 10% from the measured ones, and within 25% four times in five, though small ones can be far off."}, "notes": ["The gradients are for atoms at rest. Vzz is the tensor's principal value of largest size. A coupling is the size of eQVzz/h, for the isotope's tabulated quadrupole moment Q (Stone, IAEA, INDC(NDS)-0833, 2021). A site's number counts its element's sites in the structure's order.", "Spin–orbit coupling is left out, which can move the gradients at and beside Hf. In our tests it moved some heavy elements' by next to nothing, and Bi's in Bi₂Se₃ by over half."], "caution": "Some of these results are doubtful; see the notes after them.", "structure": {"cell": {"a": 6.49, "b": 3.852, "c": 7.509, "beta": 91.28}, "sites": [["Hf", "1a", 0, 0, 0], ["Zr", "1a", 0.4988, 0, 0.1372], ["Zr", "1b", 0.9397, 0.5, 0.6321], ["Ni", "1a", 0.6121, 0, 0.7651], ["Ni", "1b", 0.3223, 0.5, 0.8746], ["Pd", "1a", 0.1011, 0, 0.3844], ["Pd", "1b", 0.8194, 0.5, 0.2559], ["As", "1a", 0.2414, 0, 0.7038], ["As", "1a", 0.6831, 0, 0.4593], ["As", "1b", 0.2217, 0.5, 0.1853], ["As", "1b", 0.6995, 0.5, 0.9287]], "relaxed_in": "r²SCAN", "starting_structure": "a calculated one from the Open Quantum Materials Database"}, "values": {"sites": {"Hf": {"Vzz_1e21_V_per_m2": -7.73, "asymmetry": 0.51, "isotope": "177Hf", "quadrupole_coupling_size_MHz": 630, "highest_NQR_line_MHz": 131}, "Zr1": {"Vzz_1e21_V_per_m2": -1.73, "asymmetry": 0.47, "isotope": "91Zr", "quadrupole_coupling_size_MHz": 7.36, "highest_NQR_line_MHz": 2.12}, "Zr2": {"Vzz_1e21_V_per_m2": -5.66, "asymmetry": 0.84, "isotope": "91Zr", "quadrupole_coupling_size_MHz": 24.1, "highest_NQR_line_MHz": 6.54}, "Ni1": {"Vzz_1e21_V_per_m2": -1.53, "asymmetry": 0.42, "isotope": "61Ni", "quadrupole_coupling_size_MHz": 6.0, "highest_NQR_line_MHz": 3.09}, "Ni2": {"Vzz_1e21_V_per_m2": 1.06, "asymmetry": 0.1, "isotope": "61Ni", "quadrupole_coupling_size_MHz": 4.17, "highest_NQR_line_MHz": 2.09}, "Pd1": {"Vzz_1e21_V_per_m2": null}, "Pd2": {"Vzz_1e21_V_per_m2": null}, "As1": {"Vzz_1e21_V_per_m2": -2.28, "asymmetry": 0.26, "Vzz_axis": "along b", "isotope": "75As", "quadrupole_coupling_size_MHz": 17.1, "highest_NQR_line_MHz": 8.66}, "As2": {"Vzz_1e21_V_per_m2": -15.6, "asymmetry": 0.98, "isotope": "75As", "quadrupole_coupling_size_MHz": 118, "highest_NQR_line_MHz": 67.5}, "As3": {"Vzz_1e21_V_per_m2": 12.6, "asymmetry": 0.22, "Vzz_axis": "towards a neighbouring Ni", "isotope": "75As", "quadrupole_coupling_size_MHz": 95.0, "highest_NQR_line_MHz": 47.9}, "As4": {"Vzz_1e21_V_per_m2": 4.99, "asymmetry": 0.25, "Vzz_axis": "at 56° to its shortest bond (to Ni)", "isotope": "75As", "quadrupole_coupling_size_MHz": 37.5, "highest_NQR_line_MHz": 18.9}}}, "ground_state": {"method": "r²SCAN", "program": "our DFT code", "energy_above_hull_meV_per_atom": 28, "magnetic_order": "none"}, "notes_on_the_results": {"notes": ["In 10²¹ V/m², Vzz comes out as −3.79 (asymmetry 0.26) at Pd1 and +3.33 (asymmetry 0.64) at Pd2. That isn't given as a value, since it's what is left of large parts that cancel, on which our codes have disagreed.", "By Löwdin's projections, As2's p orbital along the axis of Vzz holds 1.36 electrons, and the two across it 1.21 each on average; As3's p orbital along the axis of Vzz holds 1.21 electrons, and the two across it 1.31 each on average; As4's p orbital along the axis of Vzz holds 1.30 electrons, and the two across it 1.31 each on average. These counts move charge from anions to cations, so they compare only between sites with like neighbours, and to about 0.03 electron. In our tests an imbalance of under 0.2 electron followed the gradient poorly.", "The gradient at Ni1 and Ni2 is less sure than the known error says. In our repeats of gradients over 0.3 × 10²¹ V/m² that passed our other checks, our DFT code's and VASP's sizes differed by over a quarter at 17 of 48 sites of Ni and 12 of 44 of Ir, against 4% of all others.", "At Hf, Zr1, Zr2, Ni1 and Ni2, a coarser mesh of k-points may change the gradient by up to a quarter, or by 0.04 × 10²¹ V/m² where it is small.", "Where the asymmetry is near 1, Vzz's sign and axis say little."]}, "run_times": {"this_property": ["Our DFT code, r²SCAN single point with electric field gradients, 2 runs (11 atoms): 30 s (1,008 k-points) and 42 s (480 k-points) on 16 vCPUs.", "Our DFT code, r²SCAN single point (11 atoms, 480 k-points): 80 s on 16 vCPUs (Intel Xeon).", "Together these used 41 vCPU-minutes."]}}